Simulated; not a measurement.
{"material": "amorphous SiO₂/largely crystalline HfO₂ with an oxide layer of 75% Ba and 25% Cs", "family": "dipole layers between amorphous silica and largely crystalline hafnia", "design": {"dopant": "Ba", "codopant": "Cs", "share": 25}, "added_cations_1e14_per_cm2": {"Ba": 5.44, "Cs": 1.81}, "method": "Learned potentials made this structure. NEP89 quenched the two films, and PET-MAD relaxed them, and then, with every mass set to 25 u, melted the middle of the stack at 5000 K, held it at 3200 K for 4.5 ps, cooled it to 1400 K in 9 ps and then to 100 K, and relaxed it. r²SCAN at 500 eV (PAW, Γ point, dipole correction) then relaxed it for up to 12 steps, towards 0.12 eV/Å. Atoms tagged 0 stayed where the potentials put them, and those tagged 2 moved as one body. The undoped stacks' and crystalline oxides' values were calculated beforehand in the DFT code, with the same PAW files. A threshold shift is the vacuum step of a blank, which is the same stack with a layer of HfO₂, less this stack's.", "check_against_measurements": "This method missed its check: for six elements, differences between mean shifts were 0.32 V off, where 0.25 was allowed and predicting no change gives 0.44. That supports a large change's direction, and not its size. The other quantities are unchecked. No measured shift was compared for Ba. No measured shift was compared for Cs.", "limits": "There is no silicon channel, gate metal or fixed charge, and the layer was put at the interface by hand. The potentials have no explicit long-range electrostatics. PET-MAD's energies favour large dipoles more than r²SCAN's do, so it probably exaggerates differences between layers. The slab's free faces can set its gap. The melt's height is fixed by an assumed volume for each oxide, which the added thickness mostly repeats.", "note": "This is one small glass. Its step scatters from glass to glass by 0.6 to 1.2 V, depending on the layer, so only the mean of many is a prediction. A state's shares are as the DFT code divides it among the atoms, and another division would give other shares.", "zero_of_the_shifts": "The blank only adds HfO₂ to HfO₂, which should shift nothing, yet its vacuum step lies 0.26 ± 0.05 V from that of the stack with no layer, for an unknown cause. So the zero of these shifts is unsure by about that much, and those from the blank were mostly more negative than the measured ones.", "threshold_shift_of_all_cells_V": {"mean": -1.542, "standard_error": 0.089, "cells": 127, "mean_from_the_stack_with_no_layer": -1.273}, "r2SCAN": {"vacuum_step_hafnia_less_silica_eV": 0.663, "slab_gap_eV": 3.601, "highest_filled_state_shares": {"Si": 0.0, "O": 0.92, "Hf": 0.04, "Ba": 0.02, "Cs": 0.01}, "lowest_empty_state_shares": {"Si": 0.22, "O": 0.67, "Hf": 0.0, "Ba": 0.09, "Cs": 0.01}, "threshold_shift_V": -2.189, "largest_force_left_eV_per_angstrom": 0.562, "dopants": {"Ba": {"effective_coordination_number": 5.0, "oxygen_bond_angstrom": 2.674, "share_of_its_oxygens_on_Si": 0.77, "share_of_its_oxygens_on_Hf": 0.35}, "Cs": {"effective_coordination_number": 4.25, "oxygen_bond_angstrom": 3.018, "share_of_its_oxygens_on_Si": 0.67, "share_of_its_oxygens_on_Hf": 0.56}}, "Si_O_Si_bridges": 40, "oxygens_on_one_Si": 16, "O_O_bonds": 0}, "structure_from_the_learned_potentials": {"cell_angstrom": [10.5, 10.5, 30.0], "elements": "Si Si O O Si O Si O Si Si O O O O O O Si O O Si O O Si O O O O O Si O O O O Si O O Si Si O O Si O Si Si O O Si Si O O O O O O Si O O O O O O O Si O O Si O Si Si O O Si O O O Hf Hf O Hf Hf O Hf Hf O O O O O O Hf O O O O O O O O O Hf Hf O O O Hf Hf O O O Hf O O O O Hf O Hf O O Hf Hf O Hf Hf Hf Hf O O O O O Hf O Hf O O O O O Hf O O O Hf O Ba Cs O O Cs O O Ba Ba O Ba Ba O Ba", "tags": "101011110001111000100001101100000001100111100011101010011100011000010001112212221112122122111221222121121112122221211122121121211122221121211122111111111111111", "positions_angstrom": [[10.013, 2.885, 11.825], [3.743, 7.962, 6.189], [1.269, 0.714, 13.636], [6.683, 7.696, 8.084], [0.404, 9.773, 14.037], [1.25, 7.758, 9.605], [6.032, 8.4, 11.229], [2.733, 5.663, 9.304], [7.82, 4.75, 7.242], [2.595, 2.684, 7.519], [5.491, 1.182, 6.356], [6.954, 5.49, 17.318], [2.166, 9.676, 17.402], [10.322, 9.84, 15.514], [6.132, 9.627, 10.132], [7.615, 5.301, 8.761], [2.109, 6.927, 8.499], [10.08, 1.79, 8.355], [6.276, 6.881, 10.497], [6.416, 6.373, 8.969], [4.412, 10.348, 8.318], [3.906, 3.559, 7.838], [4.159, 0.345, 6.781], [9.568, 9.678, 13.028], [8.636, 2.451, 12.47], [9.396, 4.462, 7.079], [5.497, 3.033, 12.488], [4.563, 1.186, 10.681], [6.806, 7.455, 6.472], [1.114, 6.364, 7.367], [6.284, 1.548, 8.852], [2.072, 2.208, 8.955], [2.573, 7.153, 5.337], [4.028, 4.717, 8.959], [5.128, 5.672, 8.306], [0.284, 1.717, 10.903], [10.443, 8.776, 9.386], [6.64, 1.864, 7.287], [7.368, 5.939, 6.217], [2.57, 2.921, 14.727], [1.89, 2.266, 13.49], [9.883, 4.306, 11.073], [8.959, 8.414, 12.214], [9.496, 8.738, 6.544], [3.752, 9.564, 5.889], [1.523, 3.654, 6.845], [8.069, 4.291, 17.269], [0.706, 1.382, 9.411], [4.28, 3.925, 10.365], [0.493, 5.216, 5.149], [7.329, 8.604, 12.189], [6.892, 3.44, 7.009], [0.654, 3.217, 12.992], [9.544, 8.254, 8.105], [1.056, 6.641, 5.775], [1.386, 8.574, 13.568], [9.518, 8.642, 10.662], [0.771, 10.215, 9.322], [3.296, 7.754, 7.754], [2.926, 1.389, 6.628], [8.011, 1.134, 6.889], [9.307, 6.938, 12.698], [4.359, 2.66, 11.478], [10.473, 7.84, 5.592], [5.292, 7.533, 5.857], [9.605, 1.288, 6.861], [10.063, 10.273, 6.479], [5.376, 0.403, 9.519], [0.107, 3.94, 6.141], [7.954, 8.522, 6.002], [10.096, 2.412, 5.753], [2.991, 0.588, 17.418], [2.047, 5.829, 17.281], [5.834, 7.65, 19.198], [1.973, 4.052, 23.034], [8.693, 0.551, 24.416], [7.074, 2.187, 19.329], [4.692, 7.557, 22.84], [3.446, 0.553, 24.425], [6.107, 2.303, 23.315], [0.569, 7.573, 19.106], [1.89, 9.236, 19.451], [1.891, 2.351, 19.574], [9.944, 4.055, 22.829], [0.628, 0.6, 19.277], [9.943, 0.554, 22.833], [4.742, 2.306, 24.792], [5.872, 9.32, 21.201], [4.692, 0.557, 22.837], [0.86, 5.803, 23.315], [3.204, 3.957, 19.102], [8.575, 4.42, 18.883], [8.392, 0.421, 19.024], [9.941, 7.554, 22.83], [1.972, 7.555, 23.035], [9.247, 4.468, 16.223], [9.99, 2.306, 24.79], [7.55, 9.304, 24.839], [7.55, 5.799, 24.844], [7.176, 9.299, 19.612], [6.107, 9.303, 23.317], [4.27, 0.806, 16.533], [5.965, 3.994, 19.314], [2.3, 2.303, 24.851], [9.746, 7.537, 20.679], [9.722, 0.57, 20.689], [3.372, 5.767, 20.843], [2.301, 9.304, 24.85], [0.593, 9.273, 21.137], [3.445, 7.553, 24.427], [7.222, 0.553, 23.024], [4.692, 4.061, 22.84], [1.972, 0.553, 23.037], [3.234, 0.591, 19.112], [0.859, 2.303, 23.319], [3.344, 2.281, 21.007], [7.08, 5.916, 19.414], [5.855, 5.848, 21.141], [9.991, 9.299, 24.79], [8.696, 7.55, 24.416], [9.757, 4.15, 20.668], [7.549, 2.301, 24.838], [4.524, 0.556, 20.751], [4.435, 7.54, 20.709], [0.858, 9.302, 23.318], [1.976, 5.762, 19.232], [7.222, 4.053, 23.025], [3.097, 7.59, 19.16], [5.904, 0.497, 19.219], [0.669, 3.997, 19.234], [7.219, 7.551, 23.032], [3.445, 4.053, 24.426], [9.991, 5.8, 24.787], [8.695, 4.051, 24.414], [0.588, 5.831, 21.11], [2.917, 2.225, 12.162], [4.742, 5.804, 24.802], [5.879, 2.229, 21.163], [2.299, 5.804, 24.846], [4.513, 4.042, 20.718], [8.345, 7.638, 19.072], [8.595, 2.382, 20.652], [4.744, 9.306, 24.796], [6.105, 5.801, 23.323], [3.339, 9.338, 20.934], [10.09, 1.582, 16.735], [4.351, 7.914, 16.464], [7.484, 2.729, 17.337], [0.563, 2.318, 21.208], [6.769, 0.804, 14.02], [8.544, 5.839, 20.909], [2.032, 1.95, 17.459], [3.958, 3.62, 16.601], [1.007, 5.876, 12.119], [4.65, 8.425, 11.975], [7.507, 4.68, 12.185], [10.438, 7.001, 16.556], [8.581, 9.308, 21.026], [2.657, 9.853, 11.718]]}, "structure_after_r2SCAN": {"cell_angstrom": [10.5, 10.5, 30.0], "elements": "Si Si O O Si O Si O Si Si O O O O O O Si O O Si O O Si O O O O O Si O O O O Si O O Si Si O O Si O Si Si O O Si Si O O O O O O Si O O O O O O O Si O O Si O Si Si O O Si O O O Hf Hf O Hf Hf O Hf Hf O O O O O O Hf O O O O O O O O O Hf Hf O O O Hf Hf O O O Hf O O O O Hf O Hf O O Hf Hf O Hf Hf Hf Hf O O O O O Hf O Hf O O O O O Hf O O O Hf O Ba Cs O O Cs O O Ba Ba O Ba Ba O Ba", "tags": "101011110001111000100001101100000001100111100011101010011100011000010001112212221112122122111221222121121112122221211122121121211122221121211122111111111111111", "positions_angstrom": [[10.036, 2.866, 11.785], [3.743, 7.962, 6.189], [1.54, 0.508, 13.445], [6.683, 7.696, 8.084], [0.632, 9.677, 14.003], [1.285, 7.798, 9.574], [6.097, 8.403, 11.273], [2.742, 5.655, 9.266], [7.82, 4.75, 7.242], [2.595, 2.684, 7.519], [5.491, 1.182, 6.356], [8.727, 6.015, 16.985], [3.649, 10.143, 17.067], [10.838, 9.888, 15.548], [6.036, 9.6, 10.143], [7.615, 5.301, 8.761], [2.109, 6.927, 8.499], [10.08, 1.79, 8.355], [6.348, 6.909, 10.488], [6.416, 6.373, 8.969], [4.412, 10.348, 8.318], [3.906, 3.559, 7.838], [4.159, 0.345, 6.781], [9.709, 9.588, 13.147], [8.568, 2.477, 12.201], [9.396, 4.462, 7.079], [5.439, 3.159, 12.55], [4.586, 1.222, 10.702], [6.806, 7.455, 6.472], [1.114, 6.364, 7.367], [6.284, 1.548, 8.852], [2.072, 2.208, 8.955], [2.573, 7.153, 5.337], [4.028, 4.717, 8.959], [5.128, 5.672, 8.306], [0.291, 1.696, 10.875], [10.463, 8.772, 9.388], [6.64, 1.864, 7.287], [7.368, 5.939, 6.217], [2.584, 2.762, 14.654], [1.945, 2.128, 13.37], [10.101, 4.373, 11.25], [9.007, 8.423, 12.229], [9.496, 8.738, 6.544], [3.752, 9.564, 5.889], [1.523, 3.654, 6.845], [9.873, 4.847, 16.892], [0.72, 1.368, 9.396], [4.368, 3.93, 10.33], [0.493, 5.216, 5.149], [7.405, 8.738, 12.162], [6.892, 3.44, 7.009], [0.536, 2.874, 13.108], [9.544, 8.254, 8.105], [1.056, 6.641, 5.775], [1.511, 8.392, 13.571], [9.576, 8.695, 10.692], [0.776, 10.213, 9.268], [3.296, 7.754, 7.754], [2.926, 1.389, 6.628], [8.011, 1.134, 6.889], [9.183, 6.919, 12.692], [4.38, 2.711, 11.491], [10.473, 7.84, 5.592], [5.292, 7.533, 5.857], [9.605, 1.288, 6.861], [10.063, 10.273, 6.479], [5.365, 0.422, 9.539], [0.107, 3.94, 6.141], [7.954, 8.522, 6.002], [10.096, 2.412, 5.753], [4.547, 1.009, 17.068], [3.674, 6.264, 16.917], [7.62, 8.124, 18.858], [3.747, 4.529, 22.695], [10.467, 1.028, 24.077], [8.817, 2.64, 19.007], [6.466, 8.034, 22.501], [5.22, 1.03, 24.086], [7.881, 2.78, 22.976], [2.355, 8.028, 18.851], [3.63, 9.69, 19.164], [3.661, 2.83, 19.265], [11.718, 4.532, 22.49], [2.387, 1.042, 19.031], [11.717, 1.031, 22.494], [6.516, 2.784, 24.453], [7.63, 9.794, 20.854], [6.466, 1.034, 22.498], [2.634, 6.28, 22.976], [5.012, 4.406, 18.691], [10.534, 5.131, 18.418], [10.144, 0.892, 18.729], [11.715, 8.031, 22.491], [3.746, 8.032, 22.696], [10.883, 5.118, 15.664], [11.764, 2.783, 24.451], [9.324, 9.781, 24.5], [9.324, 6.276, 24.505], [8.946, 9.764, 19.286], [7.881, 9.78, 22.978], [5.65, 1.23, 15.982], [7.863, 4.491, 19.037], [4.074, 2.781, 24.512], [11.498, 8.01, 20.391], [11.472, 1.057, 20.401], [5.149, 6.22, 20.474], [4.075, 9.781, 24.511], [2.355, 9.735, 20.825], [5.219, 8.03, 24.088], [8.996, 1.03, 22.685], [6.466, 4.538, 22.501], [3.746, 1.03, 22.698], [4.986, 0.984, 18.7], [2.634, 2.78, 22.98], [5.14, 2.732, 20.636], [8.866, 6.406, 19.066], [7.615, 6.341, 20.793], [11.766, 9.777, 24.451], [10.47, 8.027, 24.077], [11.544, 4.659, 20.325], [9.323, 2.778, 24.5], [6.283, 1.003, 20.394], [6.216, 8.004, 20.367], [2.633, 9.78, 22.979], [3.749, 6.225, 18.893], [8.996, 4.53, 22.686], [4.878, 8.064, 18.8], [7.65, 0.949, 18.836], [2.484, 4.47, 18.916], [8.993, 8.028, 22.693], [5.219, 4.53, 24.087], [11.765, 6.278, 24.448], [10.469, 4.528, 24.076], [2.371, 6.303, 20.775], [2.89, 2.321, 12.046], [6.516, 6.281, 24.462], [7.658, 2.674, 20.803], [4.073, 6.281, 24.507], [6.313, 4.515, 20.34], [10.155, 8.138, 18.729], [10.385, 2.915, 20.237], [6.518, 9.783, 24.457], [7.879, 6.278, 22.984], [5.098, 9.809, 20.609], [11.622, 1.628, 16.666], [5.986, 8.266, 16.122], [9.402, 3.257, 17.063], [2.335, 2.806, 20.876], [8.022, 1.163, 14.636], [10.3, 6.308, 20.585], [3.596, 2.362, 17.205], [4.584, 4.151, 15.767], [0.838, 5.662, 13.248], [4.775, 8.294, 12.107], [7.55, 4.718, 11.914], [11.745, 7.604, 16.609], [10.336, 9.782, 20.71], [2.782, 9.572, 11.585]]}, "run_times": ["melt and quench of 2 cells with the learned potential PET-MAD, 64 runs (159 atoms): 1,975 to 6,452 s each on 4 vCPUs (AMD EPYC, Intel Xeon).", "r²SCAN relaxation, 127 runs (159 atoms): 155 to 1,009 s each on 16 vCPUs (AMD EPYC, Intel Xeon).", "HSE06 single point, 4 runs (159 atoms): 439 to 896 s each on 16 vCPUs (AMD EPYC, Intel Xeon).", "r²SCAN relaxation (159 atoms): 468 s on 16 vCPUs (AMD EPYC)."]}